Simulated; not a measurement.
{"formula": "CdGeP2", "space_group": "I-42d", "property": "relaxed structure and ground state", "method": {"name": "r²SCAN+D3", "program": "dft", "in_general": "The crystal is relaxed with density functional theory in a plane-wave PAW code, using r²SCAN+D3, with spin. That is r²SCAN, a meta-GGA functional, with the D3(BJ) correction for dispersion forces. DFT starts from a learned potential's guess (PET-MAD or PET-OMat) where that lies near the starting structure, and from the starting structure too where the guess goes far. A few collinear magnetic orders are tried wherever a moment survives, and the relaxation keeps the starting symmetry unless such an order lowers it. All this is at 0 K, for perfectly ordered crystals, without zero-point energy, spin–orbit coupling or a Hubbard U. D3 adds an attraction between pairs of atoms, whose strength goes by their elements and their numbers of neighbours. It is used with Becke–Johnson damping and without its three-body term. D4 has one, but its pair terms differ too, since they depend on charges and have other fitted numbers. In the binding between layers, chains or molecules, that difference outweighed the triples in about half of 38 crystals that we compared. For some elements the pairs' strength can change abruptly with the number of neighbours, which put steps of up to 75 meV per atom in the energies of their measured crystals as we scaled the cells. Such steps turned up with Cr, Mn, Fe, Co, Ni, Ge, Mo, Tc, Ru, Pd, In, Sn, W, Re, Tl and Pb, though seldom with some of them."}, "notes": ["The dispersion term of r²SCAN+D3 can change abruptly with an atom's number of neighbours. As we scaled measured crystals' cells, this put steps of up to 5 meV per atom in the energies of some with Ge. We didn't check this crystal or its elements' references for such a step. One could make its cell and energy wrong."], "values": {"volume_Å3_per_atom": 22.12, "density_g_per_cm3": 4.64, "formation_energy_eV_per_atom": -0.162, "band_gap_eV": 1.35, "least_direct_gap_eV": 1.35, "magnetic_order": "none"}, "structure": {"cell": {"a": 5.732, "c": 10.769}, "sites": [["Cd", "4a", 0, 0, 0], ["Ge", "4b", 0, 0, 0.5], ["P", "8d", 0.2832, 0.25, 0.125]], "relaxed_in": "r²SCAN+D3", "starting_structure": "a measured one from the Crystallography Open Database", "before_relaxation": {"space_group": "I-42d", "cell": {"a": 5.738, "c": 10.765}, "sites": [["Cd", "4a", 0, 0, 0], ["Ge", "4b", 0, 0, 0.5], ["P", "8d", 0.2839, 0.25, 0.125]]}}, "measured": ["Measured at an unlisted temperature: a = 5.738 Å and c = 10.765 Å (Zeitschrift für Kristallographie 155, 319, 1981; COD 8103559). The relaxed volume is 0.2% smaller. In the measured cell, the relaxed fractional coordinates put every atom within 0.01 Å of its measured place."], "notes_on_the_results": {"notes": ["Relaxed CdGeP₂: space group I-42d, 8 atoms in the primitive cell, 22.12 Å³ per atom, 4.64 g/cm³", "Neighbours: Cd has 4 P at 2.55 Å [CdP₄ tetrahedron, angles 106 to 116°]. Ge has 4 P at 2.33 Å [GeP₄ tetrahedron]. P has 2 Ge at 2.33 Å and 2 Cd at 2.55 Å. The shortest Cd–Cd distance is 3.93 Å, Cd–Ge 3.93 Å and Ge–Ge 3.93 Å.", "Formation energy: −0.162 eV per atom, from hcp Cd (space group P6_3/mmc), Ge (space group Fd-3m) and black P (space group Cmce; measured enthalpies start from red P or else from white P, which lies higher).", "Magnetism: no moments survive from a start with parallel spins.", "Band gap (r²SCAN+D3): 1.35 eV, direct, at Γ."]}, "run_times": {"this_calculation": ["r²SCAN+D3 single point, 2 runs (8 atoms): 6 s (245 k-points) and 13 s (75 k-points, spin-polarised) on 4 vCPUs (AMD EPYC).", "r²SCAN+D3 relaxation (8 atoms, 75 k-points, 6 steps): 22 s on 4 vCPUs (AMD EPYC).", "r²SCAN+D3 single point with band energies, 2 runs (8 atoms, 75 k-points): 4 s (bands at 8 k-points) and 8 s (bands at 38 k-points) on 4 vCPUs (AMD EPYC).", "s-dftd3, D3 dispersion energies at several volumes (8 atoms): 2 s on 4 vCPUs (AMD EPYC).", "Together these used 3.7 vCPU-minutes."]}}